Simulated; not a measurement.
{"formula": "MgAu2Zn5", "space_group": "Immm", "property": "plasma frequency and Fermi velocity", "method": {"name": "r²SCAN", "program": "The DFT code and BoltzTraP2 26.3.1", "known_error": "In our tests on 28 metals, its plasma frequencies missed the measured ones by 13% in the median and were mostly too high, most of all in the magnets Fe and FeSn, at 1.7 and 2.6 times the measured."}, "notes": ["BoltzTraP2 interpolated the bands from 645 irreducible k-points. The sums over the Fermi surface are at 300 K, without spin–orbit coupling. The plasma frequency is Drude's, unscreened. All electrons are taken to have one mean free path λ, which isn't calculated. Correlations that make electrons heavier are left out."], "caution": "The crystal's structure or ground state is in some doubt; see the notes after the results.", "structure": {"cell": {"a": 4.235, "b": 7.755, "c": 8.302}, "sites": [["Mg", "2a", 0, 0, 0], ["Au", "4j", 0.5, 0, 0.1951], ["Zn", "2d", 0.5, 0, 0.5], ["Zn", "8l", 0, 0.1685, 0.339]], "relaxed_in": "r²SCAN", "starting_structure": "a calculated one from the Alexandria database"}, "values": {"plasma_frequency_eV": 7.26, "rms_fermi_velocity_1e5_m_per_s": 11.2, "resistivity_times_mean_free_path_1e-16_ohm_m2": 11.0, "lowest_plasma_frequency_eV": 7.06, "highest_plasma_frequency_eV": 7.55, "resistivity_times_mean_free_path_along_best_axis_1e-16_ohm_m2": 10.2, "resistivity_times_mean_free_path_along_worst_axis_1e-16_ohm_m2": 11.8}, "ground_state": {"method": "r²SCAN", "program": "dft", "energy_above_hull_meV_per_atom": 87, "magnetic_order": "none"}, "notes_on_the_results": {"notes": ["The plasma frequency is 7.55 eV along b, 7.18 along a and 7.06 along c, with a root mean square of 7.26. On their own k-mesh, these sums have 0.27 states per eV and atom at the Fermi level.", "The resistivity times λ is 10.2 × 10⁻¹⁶ Ω m² along b, 11.0 along a and 11.8 along c, with a harmonic mean of 11.0.", "The remaining notes are on the crystal's structure and ground state.", "Started from a learned potential's guess instead, DFT relaxes the crystal into another form, with space group Immm and 16.16 Å³ per atom, which is 51 meV per atom lower, and which the energy above the hull doesn't count."]}, "run_times": {"this_property": ["r²SCAN single point with band energies (8 atoms, 375 k-points, bands at 98 k-points): 17 s on 4 vCPUs (AMD EPYC).", "r²SCAN single point with band energies, 4 runs (8 atoms, 375 k-points): from 7 s (bands at 265 k-points) to 40 s (bands at 320 k-points) on 16 vCPUs, summing to 69 s.", "BoltzTraP2, band interpolation and Boltzmann transport, 3 runs (8 atoms, 5 bands): from 13 s (645 irreducible k-points) to 18 s (265 irreducible k-points) on 4 vCPUs (AMD EPYC), summing to 47 s.", "Together these used 23 vCPU-minutes."]}}